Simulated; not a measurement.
{"formula": "ZrNi9Sb2", "space_group": "P4/mmm", "property": "optical response and colour of a metal", "method": {"name": "r²SCAN", "program": "dft", "known_error": "In our tests on 21 metals, its reflectance near 633 nm missed the measured one by 4 percentage points in the median, but by 19 to 28 in copper, TiN and AuAl₂, and in an earlier test by 38 in VN."}, "notes": ["The spectrum is that of independent particles, without local fields or spin–orbit coupling. The free electrons' damping isn't calculated, but taken as 0.1 eV. The transitions between bands are smeared by 0.1 eV, and their lifetimes, which would smooth peaks and dips, are left out.", "A reflectance is a flat surface's at normal incidence, and the colour is that of its mirror reflection in daylight. They and ε are means over polarisations. The film is free-standing and has that mean ε, and the sunlight is AM1.5G. The sphere is far smaller than the wavelength, and a value for a range is a mean over photon energy.", "The lowest plasmon is taken as the first energy at which ε₁ rises through zero with an ε₂ under 2, or under 5 if that zero is sharp. The strongest peak of energy loss can lie far higher. Over 8 eV ε₁ often grazes zero, so the plasmon can be many eV wide, and another zero could have counted. Its energy hasn't been tested against measurement."], "structure": {"cell": {"a": 3.714, "c": 11.009}, "sites": [["Zr", "1a", 0, 0, 0], ["Ni", "1c", 0.5, 0.5, 0], ["Ni", "2e", 0, 0.5, 0.5], ["Ni", "2h", 0.5, 0.5, 0.336], ["Ni", "4i", 0, 0.5, 0.1683], ["Sb", "2g", 0, 0, 0.3339]], "relaxed_in": "r²SCAN", "starting_structure": "a calculated one from the Alexandria database"}, "values": {"unscreened_plasma_energy_of_free_electrons_eV": 2.72, "least_unscreened_plasma_energy_over_polarisations_eV": 1.41, "polarisation_of_plasmon_and_onset": "across c", "lowest_plasmon_eV": 16.22, "interband_onset_eV": null, "reflectance_percent": {"450 nm": 50, "550 nm": 51, "633 nm": 63, "650 nm": 64}, "permittivity_at_633_nm": {"ε1": -8.0, "ε2": 22}, "interband_ε2": {"0.5 eV": 33, "0.75 eV": 59, "1 eV": 44, "1.25 eV": 43, "1.5 eV": 42, "2 eV": 20, "3 eV": 16, "5 eV": 7.8}, "plasmonic_quality_−ε1/ε2_at_633_nm": 0.36, "colour_CIELAB": {"L*": 78, "a*": 5, "b*": 4, "C*": 7}, "sunlight_absorbed_by_an_opaque_piece_percent": 40, "daylight_through_a_10_nm_film_percent": 25, "width_of_hyperbolic_range_eV": 0.0, "absorption_of_a_small_sphere_in_water_um2_per_um3": {"400 to 700 nm": 15, "700 to 1350 nm": 3.3}, "mean_interband_ε2_from_800_to_2500_nm": 46}, "ground_state": {"method": "r²SCAN", "program": "dft", "energy_above_hull_meV_per_atom": 54, "magnetic_order": "none"}, "notes_on_the_results": {"notes": ["The free electrons' plasma energy is 2.72 eV (3.2 across c and 1.4 along c). The plasmon is given for light polarised across c, where the crystal conducts best. That polarisation's ε₁ first rises through zero at 0.46 eV, but with an ε₂ of 41 that is too damped to count as a plasmon. The lowest zero that is sharp, or has little loss, is the plasmon at 16.22 eV.", "Up to 8 eV, the mean ε₂ of the transitions between bands has a local peak of 59 at 0.8 eV. For light polarised across c, the ε₂ of the transitions between bands is already over 1 at 0.3 eV, the lowest energy that is looked at, so no onset is given. A clear window, in which it stays under 1 just above the plasmon, is looked for only where the plasmon lies under 5 eV.", "At 633 nm, depending on the polarisation, it reflects 62% across c and 65% along c, a contrast of 2 points by the unrounded values.", "The absorption of a small sphere of it in water has no strong, clear peak between 0.5 and 5 eV, but rises to 63 μm² per μm³ by 5 eV. The sphere's plasmon needs ε₁ near −3.5 and a small ε₂.", "From 3.72 eV to 4.02 eV, ε₁ is negative for one polarisation and positive for another, and that is the widest of several such stretches. But to count as hyperbolic it has to be larger in size than ε₂ in both, and no such range is 0.05 eV wide. Within that stretch it comes nearest at 3.82 eV, where ε is −0.58 + 13i across c and 0.58 + 12i along c."]}, "run_times": {"this_property": ["r²SCAN single point with independent-particle optics (12 atoms, 384 k-points, 192-point k-mesh for the optics, 204 bands, k·p interpolation between the k-points): 2.1 min on 4 vCPUs (AMD EPYC)."]}}